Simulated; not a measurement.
{"formula": "YMg3Ru", "space_group": "P2_1/m", "property": "optical response and colour of a metal", "method": {"name": "r²SCAN", "program": "dft", "known_error": "In our tests on 21 metals, its reflectance near 633 nm missed the measured one by 4 percentage points in the median, but by 19 to 28 in copper, TiN and AuAl₂, and in an earlier test by 38 in VN."}, "notes": ["The spectrum is that of independent particles, without local fields or spin–orbit coupling. The free electrons' damping isn't calculated, but taken as 0.1 eV. The transitions between bands are smeared by 0.1 eV, and their lifetimes, which would smooth peaks and dips, are left out.", "A reflectance is a flat surface's at normal incidence, and the colour is that of its mirror reflection in daylight. They and ε are means over polarisations. The film is free-standing and has that mean ε, and the sunlight is AM1.5G. The sphere is far smaller than the wavelength, and a value for a range is a mean over photon energy.", "The lowest plasmon is taken as the first energy at which ε₁ rises through zero with an ε₂ under 2, or under 5 if that zero is sharp. The strongest peak of energy loss can lie far higher. Over 8 eV ε₁ often grazes zero, so the plasmon can be many eV wide, and another zero could have counted. Its energy hasn't been tested against measurement."], "values": {"unscreened_plasma_energy_of_free_electrons_eV": 3.36, "least_unscreened_plasma_energy_over_polarisations_eV": 2.95, "polarisation_of_plasmon_and_onset": "in the direction in which the crystal conducts best", "lowest_plasmon_eV": 9.89, "interband_onset_eV": null, "reflectance_percent": {"450 nm": 57, "550 nm": 58, "633 nm": 60, "650 nm": 60}, "permittivity_at_633_nm": {"ε1": -5.6, "ε2": 16}, "interband_ε2": {"0.5 eV": 84, "0.75 eV": 69, "1 eV": 44, "1.25 eV": 29, "1.5 eV": 22, "2 eV": 16, "3 eV": 11, "5 eV": 4.2}, "plasmonic_quality_−ε1/ε2_at_633_nm": 0.34, "colour_CIELAB": {"L*": 81, "a*": 1, "b*": 1, "C*": 1}, "sunlight_absorbed_by_an_opaque_piece_percent": 35, "daylight_through_a_10_nm_film_percent": 27, "width_of_hyperbolic_range_eV": 0.0, "absorption_of_a_small_sphere_in_water_um2_per_um3": {"400 to 700 nm": 20, "700 to 1350 nm": 4.9}, "mean_interband_ε2_from_800_to_2500_nm": 48}, "structure": {"cell": {"a": 5.265, "b": 5.914, "c": 7.302, "beta": 105.08}, "sites": [["Y", "2e", 0.1057, 0.25, 0.4143], ["Mg", "2e", 0.0047, 0.25, 0.8843], ["Mg", "4f", 0.4877, 0.5032, 0.7904], ["Ru", "2e", 0.6563, 0.25, 0.5328]], "relaxed_in": "r²SCAN", "starting_structure": "a calculated one from the Alexandria database"}, "ground_state": {"method": "r²SCAN", "program": "dft", "energy_above_hull_meV_per_atom": 39, "magnetic_order": "none"}, "notes_on_the_results": {"notes": ["The free electrons' plasma energy is 3.36 eV (3.8 nearly perpendicular to the ab plane, 3.3 along b and 3.0 at 4° from a). The plasmon is given for light polarised in the direction in which the crystal conducts best. With the transitions between bands, the lowest plasmon lies at 9.89 eV, where that polarisation's ε₁ rises through zero and ε₂, with the free electrons' part, is 0.93.", "For light polarised in the direction in which the crystal conducts best, the ε₂ of the transitions between bands is already over 1 at 0.3 eV, the lowest energy that is looked at, so no onset is given. A clear window, in which it stays under 1 just above the plasmon, is looked for only where the plasmon lies under 5 eV.", "At 633 nm, by axis, ε is −11 + 12i perpendicular to the ab plane, −4.1 + 19i along b and −1.9 + 19i along a. Depending on the polarisation, the reflectance runs from 55 to 68%, a contrast of 13 points.", "The absorption of a small sphere of it in water has no strong, clear peak between 0.5 and 5 eV, but rises to 130 μm² per μm³ by 5 eV. The sphere's plasmon needs ε₁ near −3.5 and a small ε₂.", "From 0.32 eV to 0.61 eV, ε₁ is negative for one polarisation and positive for another. But to count as hyperbolic it has to be larger in size than ε₂ in both, and no such range is 0.05 eV wide. Within that stretch it comes nearest at 0.48 eV, where ε is −61 + 114i at 3° from c and 14 + 101i nearly perpendicular to the bc plane."]}, "run_times": {"this_property": ["r²SCAN single point with independent-particle optics (10 atoms, 270 k-points, 135-point k-mesh for the optics, 141 bands, k·p interpolation between the k-points): 2.3 min on 4 vCPUs (AMD EPYC)."]}}